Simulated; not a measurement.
{"formula": "Co3P2", "space_group": "P-4m2", "property": "electric field gradients and quadrupole couplings", "method": {"name": "r²SCAN", "program": "dft", "known_error": "In our tests on 74 crystals, none a known magnet or with a U, 83 quadrupole couplings lay typically 10% from the measured ones, but small ones can be far off, and in four salts with nearly degenerate d orbitals Fe's Mössbauer splittings were mostly 1.6 to 3 times too large."}, "notes": ["The gradients are for atoms at rest. Vzz is the tensor's principal value of largest size. A coupling is the size of eQVzz/h, for the isotope's tabulated quadrupole moment Q (Stone, IAEA, INDC(NDS)-0833, 2021). A site's number counts its element's sites in the structure's order.", "The gradients are those of the magnetic state, whose order, uneven filling of the orbitals or slight distortion can give a site a gradient or an asymmetry that the structure's symmetry forbids. Where it makes a site's atoms differ, the largest is given. An NQR line leaves out the hyperfine field of that order, which would split it.", "The remaining notes are on the crystal's structure and ground state.", "r²SCAN puts the magnetic metals Cr, Fe and Co too low in energy beside many of their compounds, so one that has been made can seem unstable, most of all where that element is among its competing phases."], "caution": "Some of these results are doubtful; see the notes after them.", "values": {"sites": {"Co1": {"Vzz_1e21_V_per_m2": -0.02}, "Co2": {"Vzz_1e21_V_per_m2": -1.68, "asymmetry": 0.44, "Vzz_axis": "along c (towards a neighbouring P)", "isotope": "59Co", "quadrupole_coupling_size_MHz": 17.1, "highest_NQR_line_MHz": 3.58}, "P": {"Vzz_1e21_V_per_m2": 4.07, "asymmetry": 0.27}}}, "structure": {"cell": {"a": 3.125, "c": 5.756}, "sites": [["Co", "1a", 0, 0, 0], ["Co", "2g", 0, 0.5, 0.3666], ["P", "2g", 0, 0.5, 0.745]], "relaxed_in": "r²SCAN", "starting_structure": "a calculated one from the Alexandria database"}, "ground_state": {"method": "r²SCAN", "program": "dft", "energy_above_hull_meV_per_atom": 76, "magnetic_order": "ferromagnetic", "kind_of_order_is_decided_in_this_method": false}, "notes_on_the_results": {"notes": ["At Co1, a coarser mesh of k-points changes the gradient by 44%.", "By Löwdin's projections, Co1's d orbitals hold 8.02 electrons, and dxy + dx²−y² − (dxz + dyz)/2 − dz² is +0.15, with z along the axis of Vzz; Co2's d orbitals hold 8.04 electrons, and dxy + dx²−y² − (dxz + dyz)/2 − dz² is +0.02, with z along the axis of Vzz. These counts move charge from anions to cations, so they compare only between sites with like neighbours, and to about 0.03 electron. A positive imbalance makes Vzz more positive, but uneven p orbitals, which aren't counted, often outweigh it.", "At P, a coarser mesh of k-points may change the gradient by up to a quarter, or by 0.04 × 10²¹ V/m² where it is small.", "At Co1 the asymmetry comes out as 0.00, with Vzz along c, and 59Co's coupling and highest NQR line as 0.24 and 0.051 MHz. Only Vzz is given as a value, and it shows only that the gradient is near zero, since in a metal so small a one may be mostly the k-mesh's noise.", "The remaining notes are on the crystal's structure and ground state.", "The magnetic order is undecided, since the lowest states are too close to rank with confidence. DFT often gives a metal weak moments that the real one lacks, so this one's may not be real."]}, "run_times": {"this_property": ["r²SCAN single point with electric field gradients (5 atoms, 6,760 k-points, spin-polarised): 69 s on 16 vCPUs (AMD EPYC).", "r²SCAN single point with electric field gradients (5 atoms, 3,200 k-points, spin-polarised): 2.3 min on 4 vCPUs (AMD EPYC).", "r²SCAN single point (5 atoms, 1,452 k-points, spin-polarised): 1.7 min on 4 vCPUs (AMD EPYC).", "Together these used 34 vCPU-minutes."]}}